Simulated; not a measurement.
{"formula": "Ge3N4", "space_group": "Fd-3m", "property": "band gap under pressure", "method": {"name": "r²SCAN, from cells of slightly less and more volume with the shape and atoms relaxed, at 0 K", "program": "dft", "known_error": "In our tests of r²SCAN on nine mostly stiff crystals without moments, the gap's dE/d ln V was on average 1.0 eV from the measured one and its dE/dP 7 meV per GPa, though a soft crystal's error per GPa can be many times that."}, "notes": ["The remaining notes are on the crystal's structure and ground state.", "The gap in r²SCAN is typically 20 to 30% too narrow, by our tests."], "caution": "Some of these results are doubtful; see the notes after them.", "structure": {"origin_choice": 2, "cell": {"a": 8.215}, "sites": [["Ge", "8a", 0.125, 0.125, 0.125], ["Ge", "16d", 0.5, 0.5, 0.5], ["N", "32e", 0.2581, 0.2581, 0.2581]], "relaxed_in": "r²SCAN", "starting_structure": "a calculated one from the Materials Project"}, "values": {"gap_slope_with_pressure_meV_per_GPa": null, "gap_slope_with_log_volume_eV": null, "least_direct_gap_slope_with_log_volume_eV": null, "hydrostatic_bulk_modulus_GPa": 247}, "measured": ["Measured: bulk modulus 295 GPa (γ, spinel, equation of state).", "Measured: bulk modulus 295 GPa (powder, high-pressure equation of state).", "Measured: bulk modulus 254 GPa (room-temperature compression curve)."], "ground_state": {"method": "r²SCAN", "program": "dft", "energy_above_hull_meV_per_atom": 108, "band_gap_eV": 2.68, "magnetic_order": "none"}, "notes_on_the_results": {"notes": ["With 2% less and more volume (steps of 0.02 in ln V), and the shape and atoms relaxed, the pressure changes by +5.18 and −4.72 GPa, which is a bulk modulus of 247 GPa.", "The r²SCAN gap changes by +75 meV when squeezed and by −178 meV when stretched. Those make no single slope. The squeezed side alone gives a dE/d ln V of −3.74 eV and the stretched side −8.91, and neither counts as a result.", "The least direct gap changes by +81 meV when squeezed and by −184 meV when stretched. Those make no single slope. The squeezed side alone gives a dE/d ln V of −4.03 eV and the stretched side −9.20, and neither counts as a result.", "The remaining notes are on the crystal's structure and ground state.", "The crystal lies 108 meV per atom above another structure of this formula, one from the Materials Project in space group P31c."]}, "run_times": {"this_property": ["r²SCAN relaxation in a fixed cell, 3 runs (14 atoms, 7×7×7 k-mesh): from 14 s to 22 s (both of those: 3 steps) on 4 vCPUs, summing to 58 s.", "r²SCAN single point with band energies, 3 runs (14 atoms, 4×4×4 k-mesh, bands at 24 k-points): 5 to 7 s each on 4 vCPUs, summing to 17 s.", "Together these used 5.0 vCPU-minutes."]}}